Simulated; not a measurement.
{"formula": "Na2SrMg(PO4)2", "space_group": "C2/c", "property": "Seebeck coefficient against doping and temperature", "of": {"carriers": "holes"}, "method": {"name": "Boltzmann equation at a constant relaxation time, on r²SCAN's bands with spin–orbit coupling", "program": "The DFT code and BoltzTraP2 26.3.1", "known_error": "In our only tests with gaps over 1 eV in r²SCAN, on three oxides and TiCoSb, whose gaps reach 2.2 eV, it fell short of all 14 measured coefficients, typically by a third. Our checks add no k-points between the lines that a note describes, so a value can occasionally be off by several times what they show, above all where many bands cross near an edge, as in a supercell."}, "notes": ["Each mass is that of one parabolic band with as many holes and the same conductivity or Seebeck coefficient.", "The values without an axis are for grains of all orientations side by side. In so low a symmetry the axes are the conductivity's principal ones, which are found anew at each doping and temperature.", "While one sign of carrier conducts, the coefficient depends on how the relaxation time changes with energy, and not on its length. The second set of values has scattering in proportion to the density of states, which in doped crystals missed measurements by more, nearly always falling short, and sometimes had the wrong sign.", "Doping only moves the Fermi level in the static crystal's bands, which is crude at 10²¹ per cm³. Phonon drag and polarons are left out, and whether the crystal can be so doped or so heated isn't calculated.", "The remaining notes are on the crystal's structure and ground state.", "The gap in r²SCAN is typically 20 to 30% too narrow, by our tests."], "caution": "Some of these results are doubtful; see the notes after them.", "values": {"net_doping_per_cm3": [1e+18, 1e+19, 1e+20, 1e+21], "seebeck_coefficient_microvolt_per_K": {"300 K": [764, 565, 367, 174], "600 K": [828, 630, 431, 234], "900 K": [866, 667, 469, 271]}, "seebeck_coefficient_with_scattering_by_density_of_states_microvolt_per_K": {"300 K": [736, 537, 339, 146], "600 K": [811, 612, 414, 219], "900 K": [852, 653, 455, 258]}, "seebeck_coefficient_by_axis_microvolt_per_K": {"best conducting": {"300 K": [748, 550, 351, 156], "600 K": [810, 612, 414, 217], "900 K": [849, 651, 452, 256]}, "second": {"300 K": [761, 562, 364, 170], "600 K": [826, 628, 430, 233], "900 K": [868, 669, 471, 274]}, "third": {"300 K": [null, null, null, null], "600 K": [884, 686, 487, 282], "900 K": [null, null, null, null]}}, "conductivity_over_relaxation_time_1e18_per_ohm_m_s": {"300 K": [0.0045, 0.045, 0.44, 4.0], "600 K": [0.0032, 0.032, 0.32, 3.0], "900 K": [0.0026, 0.026, 0.26, 2.5]}, "conductivity_over_relaxation_time_by_axis_1e18_per_ohm_m_s": {"best conducting": {"300 K": [0.008, 0.08, 0.79, 6.9], "600 K": [0.005, 0.05, 0.5, 4.6], "900 K": [0.0037, 0.037, 0.37, 3.5]}, "second": {"300 K": [0.0042, 0.042, 0.41, 3.8], "600 K": [0.0029, 0.029, 0.29, 2.8], "900 K": [0.0024, 0.024, 0.24, 2.3]}, "third": {"300 K": [null, null, null, null], "600 K": [0.0017, 0.017, 0.17, 1.8], "900 K": [null, null, null, null]}}, "fermi_level_below_the_valence_band_top_eV": {"300 K": [-0.18, -0.12, -0.06, 0.01], "600 K": [-0.41, -0.29, -0.17, -0.04], "900 K": [-0.65, -0.47, -0.29, -0.1]}, "conductivity_mass_in_electron_masses": {"300 K": [6.3, 6.3, 6.4, 7.0], "600 K": [8.7, 8.7, 8.8, 9.3], "900 K": [11, 11, 11, 11]}, "seebeck_mass_in_electron_masses": {"300 K": [8.1, 8.1, 8.1, 7.6], "600 K": [6.7, 6.7, 6.7, 6.4], "900 K": [6.0, 5.9, 5.9, 5.8]}, "highest_power_factor_over_relaxation_time_1e10_W_per_m_K2_s": {"300 K": 12, "600 K": 17, "900 K": 18}, "doping_at_that_power_factor_per_cm3": {"300 K": 1e+21, "600 K": 1e+21, "900 K": 1e+21}, "seebeck_coefficient_at_that_power_factor_microvolt_per_K": {"300 K": 177, "600 K": 234, "900 K": 271}, "gap_of_these_bands_eV": 6.07}, "structure": {"cell": {"a": 9.068, "b": 5.297, "c": 13.475, "beta": 89.94}, "sites": [["Na", "8f", 0.1674, 0.4767, 0.4111], ["Sr", "4e", 0, 0.9408, 0.25], ["Mg", "4a", 0, 0, 0], ["P", "8f", 0.1672, 0.4798, 0.1328], ["O", "8f", 0.0711, 0.2464, 0.1093], ["O", "8f", 0.1012, 0.2878, 0.5788], ["O", "8f", 0.1726, 0.4674, 0.7437], ["O", "8f", 0.1764, 0.065, 0.909]], "relaxed_in": "r²SCAN", "starting_structure": "a calculated one from the Open Quantum Materials Database"}, "ground_state": {"method": "r²SCAN", "program": "dft", "energy_above_hull_meV_per_atom": 0, "magnetic_order": "none"}, "notes_on_the_results": {"notes": ["The holes are so heavy that they may hop rather than move in bands, which the calculation assumes.", "The bands have a gap of 6.07 eV, against a gap of 6.07 eV without spin–orbit coupling.", "The sums count the calculated bands' states within 1.2 eV of the band edges, with BoltzTraP2's limit on the Fermi function's argument (fd._FD_XMAX) set to 60. For the second set, our script finds the mean squared velocity at each energy in bins of 0.005 meV, on up to eight randomly shifted k-meshes.", "BoltzTraP2 interpolated the bands from 814 k-points that symmetry leaves distinct, and misses further points near the edges by about 1 meV. The crystal's lattice planes lie up to 13.5 Å apart, so each k-point near a band edge was put on a line of 16 across the zone, at right angles to those planes. As a check, the sums were repeated with lines of half as many, and with a Fourier series that is smoother from one line to the next, each time with other random shifts. That changes the given tables of Seebeck coefficients and conductivities by 5% or less, with a coefficient's size taken as at least 86 μV/K and at most 500. Any that it changes by over 5%, or doesn't give, is null, as is an axis's coefficient wherever its conductivity is. So is any mass or power factor that rests on one, or itself changes by over 10%, or whose best doping isn't settled.", "The highest power factor is sought among the dopings of 10¹⁷ to 10²¹ per cm³ that give the coefficient the carriers' own sign, and leave the Fermi level within 0.5 eV of the gap. At 600 and 900 K it is still rising at one of those limits."]}, "run_times": {"this_property": ["r²SCAN+SOC single point with band energies, 3 runs (28 atoms, 32 k-points): from 58 s (bands at 70 k-points) to 2.7 min (bands at 116 k-points) on 16 vCPUs (Intel Xeon), summing to 5.2 min.", "r²SCAN+SOC single point with band energies, 3 runs (28 atoms, 32 k-points, bands at 209 k-points): 1.9 to 5.7 min each on 16 vCPUs (Intel Xeon), summing to 13 min.", "BoltzTraP2, band interpolation and Boltzmann transport, 3 runs (28 atoms, 14 bands): from 20 s (414 irreducible k-points) to 35 s (814 irreducible k-points) on 4 vCPUs (AMD EPYC), summing to 88 s.", "Together these used 4.9 vCPU-hours."]}}